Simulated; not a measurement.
{"formula": "NiCoMnS3", "space_group": "P2_1/m", "property": "Bader charges", "method": {"name": "r²SCAN+rVV10, with Bader's analysis of the density", "program": "our DFT code", "known_error": "In our tests on over 100 crystals, our DFT code's and VASP's mean charges of an element differed by 0.01 e in the median, and by about 0.3 e at most, in perchlorates, where our DFT code's match a calculation with all the electrons."}, "notes": ["A Bader charge is not an oxidation state: in a salt it's usually smaller, and in an alloy it also counts how the atoms share the space.", "Our own script averages the atoms' charges, and gives any maximum of the density on a bond between two like atoms of a non-metal or metalloid to those atoms.", "Electrons between the atoms, as in an electride, count as an atom's unless the density has a maximum there.", "The remaining notes are on the crystal's structure and ground state.", "Without a U, r²SCAN+rVV10 can turn an insulating sulfide or selenide with moments into a metal, as r²SCAN did GaV₄S₈ in our tests, though most such metals had no gap in HSE06 either.", "r²SCAN+rVV10 can give a metal moments that are too large, or that the real one lacks, and can choose the wrong order."], "caution": "The crystal's structure or ground state is in some doubt; see the notes after the results.", "values": {"mean_charges_e": {"Ni": 0.43, "Co": 0.65, "Mn": 1.14, "S": -0.74}, "mean_basin_volumes_Å3": {"Ni": 11.0, "Co": 11.0, "Mn": 10.1, "S": 22.9}}, "structure": {"cell": {"a": 6.453, "b": 3.438, "c": 9.217, "beta": 99.8}, "sites": [["Ni", "2e", 0.0621, 0.25, 0.4173], ["Co", "2e", 0.6032, 0.25, 0.0832], ["Mn", "2e", 0.2349, 0.25, 0.7005], ["S", "2e", 0.5688, 0.25, 0.8382], ["S", "2e", 0.7314, 0.25, 0.4943], ["S", "2e", 0.937, 0.25, 0.1778]], "relaxed_in": "r²SCAN+rVV10", "starting_structure": "a calculated one from the Open Quantum Materials Database"}, "ground_state": {"method": "r²SCAN+rVV10", "program": "our DFT code", "energy_above_hull_meV_per_atom": 172, "magnetic_order": "antiferromagnetic", "kind_of_order_is_decided_in_this_method": false}, "notes_on_the_results": {"notes": ["The remaining notes are on the crystal's structure and ground state.", "The magnetic order is undecided, since the lowest states are too close to rank with confidence."]}, "run_times": {"this_property": ["Our DFT code, r²SCAN+rVV10 single point with Bader charges (24 atoms, 216 k-points, spin-polarised): 2.1 min on 16 vCPUs (AMD EPYC)."]}}